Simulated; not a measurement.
{"formula": "Ta5Ge3", "space_group": "I4/mcm", "property": "relaxed structure and ground state", "method": {"name": "r²SCAN+D4", "program": "dft", "in_general": "The crystal is relaxed with density functional theory in a plane-wave PAW code, using r²SCAN+D4, with spin. That is r²SCAN, a meta-GGA functional, with the D4 correction for dispersion forces. DFT starts from a learned potential's guess (PET-MAD or PET-OMat) where that lies near the starting structure, and from the starting structure too where the guess goes far. A few collinear magnetic orders are tried wherever a moment survives, and the relaxation keeps the starting symmetry unless such an order lowers it. All this is at 0 K, for perfectly ordered crystals, without zero-point energy, spin–orbit coupling or a Hubbard U. D4 adds an attraction between pairs of atoms, whose strength goes by their elements, their numbers of neighbours and their estimated charges, and a term for triples. For many elements the pairs' strength can change abruptly with the number of neighbours, which put steps of up to 40 meV per atom in the energies of their measured crystals as we scaled the cells. Such steps turned up with Be, Na, Mg, K, Ca, Cr, Mn, Fe, Co, Ni, Rb, Sr, Tc, Ru, Pd, In, Sn, Cs, Ba, Eu, Re, Os, Tl and Pb, though seldom with some of them. Smaller ones, of up to about 7 meV per atom, also turned up with some of the other elements, most often Mo and W."}, "structure": {"cell": {"a": 6.618, "c": 12.003}, "sites": [["Ta", "4c", 0, 0, 0], ["Ta", "16l", 0.1608, 0.6608, 0.1539], ["Ge", "4a", 0, 0, 0.25], ["Ge", "8h", 0.364, 0.864, 0]], "relaxed_in": "r²SCAN+D4", "starting_structure": "a calculated one from the Materials Project", "before_relaxation": {"space_group": "I4/mcm", "cell": {"a": 6.635, "c": 12.017}, "sites": [["Ta", "4c", 0, 0, 0], ["Ta", "16l", 0.1608, 0.6608, 0.1538], ["Ge", "4a", 0, 0, 0.25], ["Ge", "8h", 0.3641, 0.8641, 0]]}}, "values": {"volume_Å3_per_atom": 16.43, "density_g_per_cm3": 14.19, "formation_energy_eV_per_atom": -0.432, "band_gap_eV": 0.0, "magnetic_order": "none"}, "notes_on_the_results": {"notes": ["Relaxed Ta₅Ge₃: space group I4/mcm, 16 atoms in the primitive cell, 16.43 Å³ per atom, 14.19 g/cm³", "Neighbours: Ta1 has 6 Ge (4 at 2.57 and 2 at 3.00 Å) and 8 Ta at 3.10 Å. Ta2 has 5 Ge (1 at 2.65, 2 at 2.70 and 2 at 2.74 Å) and 10 Ta at 2.85 to 3.51 Å. Ge1 has 10 Ta (8 at 2.74 and 2 at 3.00 Å). Ge2 has 1 Ge at 2.54 Å and 8 Ta (2 at 2.57, 2 at 2.65 and 4 at 2.70 Å).", "Formation energy: −0.432 eV per atom, from bcc Ta (space group Im-3m) and Ge (space group Fd-3m).", "Magnetism: no moments. No lower state came from starting with parallel spins.", "Band gap (r²SCAN+D4): none, so it is a metal. The density of states at the Fermi level, averaged over about 0.1 eV, is 0.37 per eV per atom."]}, "run_times": {"this_calculation": ["r²SCAN+D4 single point, 5 runs (16 atoms): from 10 s (147 k-points, light settings) to 23 s (32 k-points, spin-polarised) on 4 vCPUs (AMD EPYC), summing to 83 s.", "r²SCAN+D4 relaxation (16 atoms, 144 k-points, 5 steps): 12 s on 16 vCPUs (Intel Xeon).", "r²SCAN+D4 single point with band energies (16 atoms, 200 k-points, bands at 90 k-points): 16 s on 16 vCPUs (Intel Xeon).", "Together these used 13 vCPU-minutes."]}}